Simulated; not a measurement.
{"material": "amorphous Ti₀.₈Mg₀.₂O₁.₈ on 4H-SiC", "family": "amorphous insulators on GaN and silicon carbide", "design": {"channel": "4H-SiC", "host": "Ti", "guest": "Mg", "share": 0.2, "nitrogen": 0}, "what": "one periodic stack of amorphous Ti₀.₈Mg₀.₂O₁.₈ and 4H-SiC(0001), with two interfaces", "formula": "Mg7Ti28C120H24O75Si120", "method": "Quenched from the melt with the learned potential PET-MAD, and partly relaxed in r²SCAN with the channel's inner planes held. The barriers use this stack's line-up, HSE06 edges for the channel, and dielectric-dependent PBE0 edges for the vibrating glass. The channel is two mirrored halves, whose backs are capped with hydrogen and face each other across a gap.", "check_against_measurements": {"summary": "Barriers for holes were compared with 18 photoemission values from three groups, mostly of simple oxides on GaN. A change of insulator within one group's values was 0.63 eV off, against 1.03 eV for predicting no change, but among the metal oxides alone it was hardly better than predicting no change. Barriers for electrons failed the same check (1.6 eV off, no better than no change), and oxynitrides, the interface's own dipole and the other properties are unchecked.", "properties": {"barrier for holes": {"bar": "missed, with an error in a change of 0.63 eV, where 0.5 was allowed and predicting no change gives 1.03", "least_change_taken_as_resolved": "0.65 eV"}}, "failed": {"barrier for electrons": "an error in a change of 1.63 eV, against a bar of 0.50 and 1.60 for predicting no change"}}, "known_limit": "Against 12 measured cases on GaN and SiC, ten of this method's conduction edges were within about 0.8 eV, as often high as low. MgO's was about 3 eV too low, and that of an oxide of Al and Ti 1.5 eV too high. So a change in the barrier for electrons between insulators was no better than predicting none.", "caveats": ["By our own rule, a cell is partly crystallised if its cations' strongest Bragg peak is over half a perfect crystal's. Glassy ones have 0.15 to 0.4 of it, and some lie between.", "The hybrid's gaps of these glasses can miss those of real films by about 2 eV either way. Silica's is 9.9 eV against a measured 8.9 (Afanas'ev and Stesmans, 2000), and MgO's barriers on GaN are 2.3 eV for holes and 0.1 for electrons, against a measured 1.2 and 2.8 (Supardan and colleagues, 2019)."], "quench_ps": 13.8, "partly_crystallised": false, "strongest_bragg_peak_of_the_cations": 0.367, "barriers_ev": {"electrons": -0.402, "holes": 2.215}, "r2scan_gap_at_one_k_point_ev": 1.8, "largest_force_left_ev_angstrom": 0.181, "structure_from_learned_potential": {"lattice_angstrom": [[9.228, 5.328, 0.0], [-9.228, 5.328, 0.0], [0.0, 0.0, 43.392]], "sites_fractional": [["Si", 0.9916, 0.499, 0.6318], ["Si", 0.16, 0.8337, 0.6328], ["Si", 0.9959, 1.0, 0.632], ["Si", 0.1668, 0.3371, 0.6339], ["Si", 0.33, 0.6652, 0.6322], ["Si", 0.329, 0.1652, 0.6299], ["Si", 0.5001, 0.4999, 0.6308], ["Si", 0.6624, 0.83, 0.6314], ["Si", 0.4952, 0.9955, 0.6317], ["Si", 0.6605, 0.3307, 0.6312], ["Si", 0.8288, 0.664, 0.6319], ["Si", 0.8276, 0.166, 0.6346], ["C", 0.1627, 0.6663, 0.6184], ["C", 0.3292, 0.9974, 0.6173], ["C", 0.163, 0.1684, 0.6176], ["C", 0.3325, 0.5004, 0.6176], ["C", 0.4961, 0.8307, 0.6169], ["C", 0.4963, 0.3326, 0.6162], ["C", 0.6652, 0.6657, 0.6166], ["C", 0.829, 0.9998, 0.6181], ["C", 0.6615, 0.1644, 0.6175], ["C", 0.8268, 0.4979, 0.6166], ["C", 0.9946, 0.8317, 0.6171], ["C", 0.9978, 0.3333, 0.619], ["Si", 0.166, 0.6667, 0.5742], ["Si", 0.3326, 0.9992, 0.5737], ["Si", 0.1657, 0.1674, 0.5739], ["Si", 0.333, 0.5, 0.5739], ["Si", 0.4994, 0.8329, 0.5736], ["Si", 0.4996, 0.3334, 0.5732], ["Si", 0.6668, 0.6666, 0.5734], ["Si", 0.8325, 0.0002, 0.5743], ["Si", 0.666, 0.1662, 0.574], ["Si", 0.8321, 0.4996, 0.5735], ["Si", 0.9988, 0.8328, 0.5738], ["Si", 0.9996, 0.333, 0.5747], ["C", 0.1667, 0.5, 0.5591], ["C", 0.3333, 0.8333, 0.5591], ["C", 0.1667, 1.0, 0.5591], ["C", 0.3333, 0.3333, 0.5591], ["C", 0.5, 0.6667, 0.5591], ["C", 0.5, 0.1667, 0.5591], ["C", 0.6667, 0.5, 0.5591], ["C", 0.8333, 0.8333, 0.5591], ["C", 0.6667, 1.0, 0.5591], ["C", 0.8333, 0.3333, 0.5591], ["C", 0.0, 0.6667, 0.5591], ["C", 0.0, 0.1667, 0.5591], ["Si", 0.1667, 0.5, 0.5155], ["Si", 0.3333, 0.8333, 0.5155], ["Si", 0.1667, 1.0, 0.5155], ["Si", 0.3333, 0.3333, 0.5155], ["Si", 0.5, 0.6667, 0.5155], ["Si", 0.5, 0.1667, 0.5155], ["Si", 0.6667, 0.5, 0.5155], ["Si", 0.8333, 0.8333, 0.5155], ["Si", 0.6667, 1.0, 0.5155], ["Si", 0.8333, 0.3333, 0.5155], ["Si", 0.0, 0.6667, 0.5155], ["Si", 0.0, 0.1667, 0.5155], ["C", 0.1667, 0.6667, 0.501], ["C", 0.3333, 0.0, 0.501], ["C", 0.1667, 0.1667, 0.501], ["C", 0.3333, 0.5, 0.501], ["C", 0.5, 0.8333, 0.501], ["C", 0.5, 0.3333, 0.501], ["C", 0.6667, 0.6667, 0.501], ["C", 0.8333, 0.0, 0.501], ["C", 0.6667, 0.1667, 0.501], ["C", 0.8333, 0.5, 0.501], ["C", 0.0, 0.8333, 0.501], ["C", 0.0, 0.3333, 0.501], ["Si", 0.1667, 0.6667, 0.4575], ["Si", 0.3333, 0.0, 0.4575], ["Si", 0.1667, 0.1667, 0.4575], ["Si", 0.3333, 0.5, 0.4575], ["Si", 0.5, 0.8333, 0.4575], ["Si", 0.5, 0.3333, 0.4575], ["Si", 0.6667, 0.6667, 0.4575], ["Si", 0.8333, 0.0, 0.4575], ["Si", 0.6667, 0.1667, 0.4575], ["Si", 0.8333, 0.5, 0.4575], ["Si", 0.0, 0.8333, 0.4575], ["Si", 0.0, 0.3333, 0.4575], ["C", 1.0, 0.5, 0.4431], ["C", 0.1667, 0.8333, 0.4431], ["C", 0.0, 0.0, 0.4431], ["C", 0.1667, 0.3333, 0.4431], ["C", 0.3333, 0.6667, 0.4431], ["C", 0.3333, 0.1667, 0.4431], ["C", 0.5, 0.5, 0.4431], ["C", 0.6667, 0.8333, 0.4431], ["C", 0.5, 1.0, 0.4431], ["C", 0.6667, 0.3333, 0.4431], ["C", 0.8333, 0.6667, 0.4431], ["C", 0.8333, 0.1667, 0.4431], ["Si", 1.0, 0.5, 0.3994], ["Si", 0.1667, 0.8333, 0.3994], ["Si", 0.0, 0.0, 0.3994], ["Si", 0.1667, 0.3333, 0.3994], ["Si", 0.3333, 0.6667, 0.3994], ["Si", 0.3333, 0.1667, 0.3994], ["Si", 0.5, 0.5, 0.3994], ["Si", 0.6667, 0.8333, 0.3994], ["Si", 0.5, 1.0, 0.3994], ["Si", 0.6667, 0.3333, 0.3994], ["Si", 0.8333, 0.6667, 0.3994], ["Si", 0.8333, 0.1667, 0.3994], ["C", 0.1667, 0.6667, 0.3849], ["C", 0.3333, 0.0, 0.3849], ["C", 0.1667, 0.1667, 0.3849], ["C", 0.3333, 0.5, 0.3849], ["C", 0.5, 0.8333, 0.3849], ["C", 0.5, 0.3333, 0.3849], ["C", 0.6667, 0.6667, 0.3849], ["C", 0.8333, 0.0, 0.3849], ["C", 0.6667, 0.1667, 0.3849], ["C", 0.8333, 0.5, 0.3849], ["C", 0.0, 0.8333, 0.3849], ["C", 0.0, 0.3333, 0.3849], ["H", 0.1667, 0.6667, 0.3602], ["H", 0.3333, 0.0, 0.3602], ["H", 0.1667, 0.1667, 0.3602], ["H", 0.3333, 0.5, 0.3602], ["H", 0.5, 0.8333, 0.3602], ["H", 0.5, 0.3333, 0.3602], ["H", 0.6667, 0.6667, 0.3602], ["H", 0.8333, 0.0, 0.3602], ["H", 0.6667, 0.1667, 0.3602], ["H", 0.8333, 0.5, 0.3602], ["H", 0.0, 0.8333, 0.3602], ["H", 0.0, 0.3333, 0.3602], ["Si", 0.0028, 0.5019, 0.9973], ["Si", 0.1706, 0.8347, 0.9987], ["Si", 0.0004, 0.9996, 0.0001], ["Si", 0.1688, 0.3351, 0.0006], ["Si", 0.3375, 0.6676, 0.0004], ["Si", 0.3386, 0.1698, 0.999], ["Si", 0.5014, 0.5001, 0.0015], ["Si", 0.6693, 0.8356, 1.0], ["Si", 0.5063, 0.0015, 0.9992], ["Si", 0.6683, 0.3377, 0.9995], ["Si", 0.8342, 0.6695, 0.9992], ["Si", 0.8359, 0.169, 0.0003], ["C", 0.1697, 0.6684, 0.0135], ["C", 0.3376, 0.002, 0.0129], ["C", 0.1692, 0.1667, 0.0132], ["C", 0.3349, 0.5004, 0.0154], ["C", 0.503, 0.8349, 0.0145], ["C", 0.5015, 0.3341, 0.0152], ["C", 0.6678, 0.6685, 0.0144], ["C", 0.8353, 0.0018, 0.0149], ["C", 0.6693, 0.1705, 0.014], ["C", 0.8358, 0.503, 0.0132], ["C", 0.0033, 0.834, 0.0139], ["C", 0.0019, 0.3349, 0.0139], ["Si", 0.1668, 0.6669, 0.0574], ["Si", 0.3341, 0.0003, 0.0573], ["Si", 0.1672, 0.1666, 0.0576], ["Si", 0.3335, 0.5001, 0.0584], ["Si", 0.5005, 0.8337, 0.058], ["Si", 0.5001, 0.3332, 0.0583], ["Si", 0.6669, 0.6671, 0.058], ["Si", 0.8336, 0.0003, 0.0581], ["Si", 0.6671, 0.1675, 0.0577], ["Si", 0.8339, 0.5006, 0.0573], ["Si", 0.0006, 0.8331, 0.0577], ["Si", 0.0002, 0.3338, 0.0577], ["C", 0.1667, 0.5, 0.0724], ["C", 0.3333, 0.8333, 0.0724], ["C", 0.1667, 1.0, 0.0724], ["C", 0.3333, 0.3333, 0.0724], ["C", 0.5, 0.6667, 0.0724], ["C", 0.5, 0.1667, 0.0724], ["C", 0.6667, 0.5, 0.0724], ["C", 0.8333, 0.8333, 0.0724], ["C", 0.6667, 1.0, 0.0724], ["C", 0.8333, 0.3333, 0.0724], ["C", 0.0, 0.6667, 0.0724], ["C", 0.0, 0.1667, 0.0724], ["Si", 0.1667, 0.5, 0.1161], ["Si", 0.3333, 0.8333, 0.1161], ["Si", 0.1667, 1.0, 0.1161], ["Si", 0.3333, 0.3333, 0.1161], ["Si", 0.5, 0.6667, 0.1161], ["Si", 0.5, 0.1667, 0.1161], ["Si", 0.6667, 0.5, 0.1161], ["Si", 0.8333, 0.8333, 0.1161], ["Si", 0.6667, 1.0, 0.1161], ["Si", 0.8333, 0.3333, 0.1161], ["Si", 0.0, 0.6667, 0.1161], ["Si", 0.0, 0.1667, 0.1161], ["C", 0.1667, 0.6667, 0.1306], ["C", 0.3333, 0.0, 0.1306], ["C", 0.1667, 0.1667, 0.1306], ["C", 0.3333, 0.5, 0.1306], ["C", 0.5, 0.8333, 0.1306], ["C", 0.5, 0.3333, 0.1306], ["C", 0.6667, 0.6667, 0.1306], ["C", 0.8333, 0.0, 0.1306], ["C", 0.6667, 0.1667, 0.1306], ["C", 0.8333, 0.5, 0.1306], ["C", 0.0, 0.8333, 0.1306], ["C", 0.0, 0.3333, 0.1306], ["Si", 0.1667, 0.6667, 0.1741], ["Si", 0.3333, 0.0, 0.1741], ["Si", 0.1667, 0.1667, 0.1741], ["Si", 0.3333, 0.5, 0.1741], ["Si", 0.5, 0.8333, 0.1741], ["Si", 0.5, 0.3333, 0.1741], ["Si", 0.6667, 0.6667, 0.1741], ["Si", 0.8333, 0.0, 0.1741], ["Si", 0.6667, 0.1667, 0.1741], ["Si", 0.8333, 0.5, 0.1741], ["Si", 0.0, 0.8333, 0.1741], ["Si", 0.0, 0.3333, 0.1741], ["C", 1.0, 0.5, 0.1885], ["C", 0.1667, 0.8333, 0.1885], ["C", 0.0, 0.0, 0.1885], ["C", 0.1667, 0.3333, 0.1885], ["C", 0.3333, 0.6667, 0.1885], ["C", 0.3333, 0.1667, 0.1885], ["C", 0.5, 0.5, 0.1885], ["C", 0.6667, 0.8333, 0.1885], ["C", 0.5, 1.0, 0.1885], ["C", 0.6667, 0.3333, 0.1885], ["C", 0.8333, 0.6667, 0.1885], ["C", 0.8333, 0.1667, 0.1885], ["Si", 1.0, 0.5, 0.2321], ["Si", 0.1667, 0.8333, 0.2321], ["Si", 0.0, 0.0, 0.2321], ["Si", 0.1667, 0.3333, 0.2321], ["Si", 0.3333, 0.6667, 0.2321], ["Si", 0.3333, 0.1667, 0.2321], ["Si", 0.5, 0.5, 0.2321], ["Si", 0.6667, 0.8333, 0.2321], ["Si", 0.5, 1.0, 0.2321], ["Si", 0.6667, 0.3333, 0.2321], ["Si", 0.8333, 0.6667, 0.2321], ["Si", 0.8333, 0.1667, 0.2321], ["C", 0.1667, 0.6667, 0.2466], ["C", 0.3333, 0.0, 0.2466], ["C", 0.1667, 0.1667, 0.2466], ["C", 0.3333, 0.5, 0.2466], ["C", 0.5, 0.8333, 0.2466], ["C", 0.5, 0.3333, 0.2466], ["C", 0.6667, 0.6667, 0.2466], ["C", 0.8333, 0.0, 0.2466], ["C", 0.6667, 0.1667, 0.2466], ["C", 0.8333, 0.5, 0.2466], ["C", 0.0, 0.8333, 0.2466], ["C", 0.0, 0.3333, 0.2466], ["H", 0.1667, 0.6667, 0.2713], ["H", 0.3333, 0.0, 0.2713], ["H", 0.1667, 0.1667, 0.2713], ["H", 0.3333, 0.5, 0.2713], ["H", 0.5, 0.8333, 0.2713], ["H", 0.5, 0.3333, 0.2713], ["H", 0.6667, 0.6667, 0.2713], ["H", 0.8333, 0.0, 0.2713], ["H", 0.6667, 0.1667, 0.2713], ["H", 0.8333, 0.5, 0.2713], ["H", 0.0, 0.8333, 0.2713], ["H", 0.0, 0.3333, 0.2713], ["O", 0.4638, 0.0279, 0.7859], ["Ti", 0.1608, 0.4431, 0.7891], ["Ti", 0.5012, 0.3295, 0.9379], ["Ti", 0.6862, 0.0211, 0.9385], ["Ti", 0.8793, 0.5368, 0.7021], ["Mg", 0.0342, 0.4916, 0.9187], ["O", 0.6828, 0.8503, 0.9618], ["Mg", 0.657, 0.1608, 0.6961], ["O", 0.1803, 0.8436, 0.9606], ["O", 0.3764, 0.3623, 0.718], ["O", 0.7757, 0.2941, 0.8439], ["Ti", 0.3296, 0.8342, 0.7995], ["Ti", 0.7601, 0.3044, 0.8862], ["O", 0.9069, 0.1463, 0.7362], ["O", 0.5046, 0.0721, 0.8476], ["O", 0.1874, 0.3623, 0.6716], ["O", 0.1447, 0.2418, 0.87], ["O", 0.2167, 0.7932, 0.8331], ["O", 0.6115, 0.9686, 0.7202], ["O", 0.1819, 0.3472, 0.9627], ["Ti", 0.7673, 0.9622, 0.7345], ["O", 0.7425, 0.0676, 0.8046], ["O", 0.1746, 0.0173, 0.7243], ["O", 0.9459, 0.8756, 0.7959], ["O", 0.372, 0.5101, 0.7948], ["O", 0.9825, 0.7287, 0.7248], ["O", 0.9638, 0.5061, 0.6686], ["O", 0.704, 0.3231, 0.7914], ["O", 0.2226, 0.6512, 0.7767], ["O", 0.3369, 0.1716, 0.6676], ["Mg", 0.3361, 0.074, 0.7545], ["O", 0.6451, 0.3262, 0.6693], ["O", 0.8818, 0.0195, 0.8486], ["Mg", 0.2906, 0.7181, 0.8745], ["O", 0.826, 0.6891, 0.9618], ["O", 0.8135, 0.1679, 0.671], ["Mg", 0.9651, 0.244, 0.8521], ["O", 0.0998, 0.6873, 0.8974], ["O", 0.4203, 0.2718, 0.7776], ["O", 0.0475, 0.4348, 0.8245], ["O", 0.6879, 0.7547, 0.8307], ["O", 0.8259, 0.4938, 0.8985], ["O", 0.4665, 0.7886, 0.8113], ["Ti", 0.4726, 0.2995, 0.6927], ["O", 0.6486, 0.1037, 0.903], ["Ti", 0.8042, 0.9217, 0.8095], ["Ti", 0.3319, 0.307, 0.8076], ["O", 0.7949, 0.9577, 0.9118], ["O", 0.3631, 0.8857, 0.9038], ["Ti", 0.4503, 0.8218, 0.6981], ["O", 0.9624, 0.3821, 0.7737], ["O", 0.4313, 0.4241, 0.8444], ["O", 0.8171, 0.6552, 0.6705], ["O", 0.7265, 0.8533, 0.7692], ["O", 0.5411, 0.7902, 0.8739], ["O", 0.2354, 0.5153, 0.9072], ["Ti", 0.3012, 0.4672, 0.7055], ["O", 0.0036, 0.0022, 0.6692], ["O", 0.5295, 0.9982, 0.9618], ["Ti", 0.1846, 0.8636, 0.9192], ["O", 0.9114, 0.6021, 0.8404], ["O", 0.9282, 0.3147, 0.893], ["Ti", 0.3245, 0.4969, 0.9419], ["O", 0.175, 0.4169, 0.7383], ["Ti", 0.9659, 0.3418, 0.7344], ["Ti", 0.1372, 0.057, 0.8622], ["Ti", 0.4722, 0.6375, 0.8275], ["Mg", 0.848, 0.739, 0.757], ["Ti", 0.6254, 0.1381, 0.8112], ["O", 0.0048, 0.5016, 0.961], ["O", 0.756, 0.7074, 0.8923], ["Ti", 0.724, 0.8497, 0.8744], ["O", 0.0171, 0.8585, 0.8532], ["O", 0.5131, 0.4974, 0.6692], ["Ti", 0.0523, 0.904, 0.6978], ["O", 0.3117, 0.8167, 0.7236], ["O", 0.5051, 0.1979, 0.7223], ["O", 0.2606, 0.0448, 0.8918], ["O", 0.1444, 0.2695, 0.7982], ["O", 0.9298, 0.618, 0.7845], ["O", 0.8192, 0.8358, 0.7157], ["O", 0.6507, 0.3451, 0.9618], ["Ti", 0.3062, 0.4177, 0.8765], ["O", 0.5449, 0.2639, 0.9015], ["O", 0.0485, 0.5474, 0.7223], ["Ti", 0.0348, 0.7793, 0.8144], ["Ti", 0.8873, 0.452, 0.8103], ["O", 0.3085, 0.5683, 0.852], ["Ti", 0.4595, 0.0691, 0.8867], ["Ti", 0.8542, 0.8436, 0.9375], ["O", 0.4914, 0.9786, 0.6697], ["Ti", 0.9115, 0.6763, 0.882], ["O", 0.1476, 0.8433, 0.67], ["O", 0.7968, 0.3504, 0.7216], ["O", 0.4923, 0.4888, 0.9633], ["O", 0.3331, 0.6668, 0.6703], ["O", 0.4049, 0.4141, 0.9114], ["O", 0.0037, 0.8499, 0.9121], ["Mg", 0.6186, 0.3555, 0.7535], ["O", 0.1806, 0.8637, 0.7773], ["O", 0.357, 0.1849, 0.9606], ["O", 0.8249, 0.1581, 0.9621], ["O", 0.4871, 0.6593, 0.7148], ["Ti", 0.1436, 0.7171, 0.7454], ["O", 0.6937, 0.5398, 0.7244], ["O", 0.6448, 0.8026, 0.6687], ["Ti", 0.6539, 0.665, 0.6969], ["O", 0.9853, 0.987, 0.9623], ["O", 0.2456, 0.1194, 0.8298], ["O", 0.3507, 0.6575, 0.9629]]}, "structure_after_r2scan": {"lattice_angstrom": [[9.228, 5.328, 0.0], [-9.228, 5.328, 0.0], [0.0, 0.0, 43.392]], "sites_fractional": [["Si", 0.9924, 0.4978, 0.631], ["Si", 0.1628, 0.8334, 0.6319], ["Si", 0.9968, 0.9992, 0.6312], ["Si", 0.1675, 0.3364, 0.6334], ["Si", 0.3318, 0.6642, 0.6319], ["Si", 0.3319, 0.166, 0.6305], ["Si", 0.5001, 0.4992, 0.6304], ["Si", 0.6632, 0.8299, 0.6317], ["Si", 0.4975, 0.995, 0.6313], ["Si", 0.6626, 0.3304, 0.6306], ["Si", 0.8313, 0.6643, 0.6311], ["Si", 0.8289, 0.165, 0.6339], ["C", 0.1642, 0.6655, 0.6184], ["C", 0.3314, 0.998, 0.6175], ["C", 0.1648, 0.1677, 0.6179], ["C", 0.3331, 0.4996, 0.6173], ["C", 0.4974, 0.8301, 0.6168], ["C", 0.4979, 0.3325, 0.6162], ["C", 0.6661, 0.6657, 0.6169], ["C", 0.8299, 0.9987, 0.618], ["C", 0.663, 0.164, 0.6172], ["C", 0.8282, 0.4978, 0.6162], ["C", 0.9971, 0.8318, 0.6168], ["C", 0.9986, 0.3325, 0.6187], ["Si", 0.1664, 0.6665, 0.574], ["Si", 0.3331, 0.9995, 0.5737], ["Si", 0.1662, 0.1673, 0.5739], ["Si", 0.3331, 0.4998, 0.5737], ["Si", 0.4997, 0.8327, 0.5735], ["Si", 0.4998, 0.3332, 0.5731], ["Si", 0.6668, 0.6667, 0.5734], ["Si", 0.8324, 0.9998, 0.5741], ["Si", 0.666, 0.166, 0.5738], ["Si", 0.8321, 0.4995, 0.5732], ["Si", 0.9992, 0.8328, 0.5735], ["Si", 0.9998, 0.3328, 0.5744], ["C", 0.1667, 0.5, 0.5591], ["C", 0.3333, 0.8333, 0.5591], ["C", 0.1667, 1.0, 0.5591], ["C", 0.3333, 0.3333, 0.5591], ["C", 0.5, 0.6667, 0.5591], ["C", 0.5, 0.1667, 0.5591], ["C", 0.6667, 0.5, 0.5591], ["C", 0.8333, 0.8333, 0.5591], ["C", 0.6667, 1.0, 0.5591], ["C", 0.8333, 0.3333, 0.5591], ["C", 0.0, 0.6667, 0.5591], ["C", 0.0, 0.1667, 0.5591], ["Si", 0.1667, 0.5, 0.5155], ["Si", 0.3333, 0.8333, 0.5155], ["Si", 0.1667, 1.0, 0.5155], ["Si", 0.3333, 0.3333, 0.5155], ["Si", 0.5, 0.6667, 0.5155], ["Si", 0.5, 0.1667, 0.5155], ["Si", 0.6667, 0.5, 0.5155], ["Si", 0.8333, 0.8333, 0.5155], ["Si", 0.6667, 1.0, 0.5155], ["Si", 0.8333, 0.3333, 0.5155], ["Si", 0.0, 0.6667, 0.5155], ["Si", 0.0, 0.1667, 0.5155], ["C", 0.1667, 0.6667, 0.501], ["C", 0.3333, 0.0, 0.501], ["C", 0.1667, 0.1667, 0.501], ["C", 0.3333, 0.5, 0.501], ["C", 0.5, 0.8333, 0.501], ["C", 0.5, 0.3333, 0.501], ["C", 0.6667, 0.6667, 0.501], ["C", 0.8333, 0.0, 0.501], ["C", 0.6667, 0.1667, 0.501], ["C", 0.8333, 0.5, 0.501], ["C", 0.0, 0.8333, 0.501], ["C", 0.0, 0.3333, 0.501], ["Si", 0.1667, 0.6667, 0.4575], ["Si", 0.3333, 0.0, 0.4575], ["Si", 0.1667, 0.1667, 0.4575], ["Si", 0.3333, 0.5, 0.4575], ["Si", 0.5, 0.8333, 0.4575], ["Si", 0.5, 0.3333, 0.4575], ["Si", 0.6667, 0.6667, 0.4575], ["Si", 0.8333, 0.0, 0.4575], ["Si", 0.6667, 0.1667, 0.4575], ["Si", 0.8333, 0.5, 0.4575], ["Si", 0.0, 0.8333, 0.4575], ["Si", 0.0, 0.3333, 0.4575], ["C", 1.0, 0.5, 0.4431], ["C", 0.1667, 0.8333, 0.4431], ["C", 0.0, 0.0, 0.4431], ["C", 0.1667, 0.3333, 0.4431], ["C", 0.3333, 0.6667, 0.4431], ["C", 0.3333, 0.1667, 0.4431], ["C", 0.5, 0.5, 0.4431], ["C", 0.6667, 0.8333, 0.4431], ["C", 0.5, 1.0, 0.4431], ["C", 0.6667, 0.3333, 0.4431], ["C", 0.8333, 0.6667, 0.4431], ["C", 0.8333, 0.1667, 0.4431], ["Si", 1.0, 0.5, 0.3994], ["Si", 0.1667, 0.8333, 0.3994], ["Si", 0.0, 0.0, 0.3994], ["Si", 0.1667, 0.3333, 0.3994], ["Si", 0.3333, 0.6667, 0.3994], ["Si", 0.3333, 0.1667, 0.3994], ["Si", 0.5, 0.5, 0.3994], ["Si", 0.6667, 0.8333, 0.3994], ["Si", 0.5, 1.0, 0.3994], ["Si", 0.6667, 0.3333, 0.3994], ["Si", 0.8333, 0.6667, 0.3994], ["Si", 0.8333, 0.1667, 0.3994], ["C", 0.1667, 0.6667, 0.3849], ["C", 0.3333, 0.0, 0.3849], ["C", 0.1667, 0.1667, 0.3849], ["C", 0.3333, 0.5, 0.3849], ["C", 0.5, 0.8333, 0.3849], ["C", 0.5, 0.3333, 0.3849], ["C", 0.6667, 0.6667, 0.3849], ["C", 0.8333, 0.0, 0.3849], ["C", 0.6667, 0.1667, 0.3849], ["C", 0.8333, 0.5, 0.3849], ["C", 0.0, 0.8333, 0.3849], ["C", 0.0, 0.3333, 0.3849], ["H", 0.1667, 0.6667, 0.3602], ["H", 0.3333, 0.0, 0.3602], ["H", 0.1667, 0.1667, 0.3602], ["H", 0.3333, 0.5, 0.3602], ["H", 0.5, 0.8333, 0.3602], ["H", 0.5, 0.3333, 0.3602], ["H", 0.6667, 0.6667, 0.3602], ["H", 0.8333, 0.0, 0.3602], ["H", 0.6667, 0.1667, 0.3602], ["H", 0.8333, 0.5, 0.3602], ["H", 0.0, 0.8333, 0.3602], ["H", 0.0, 0.3333, 0.3602], ["Si", 0.0024, 0.501, 0.9976], ["Si", 0.1701, 0.834, 0.9988], ["Si", 0.0006, 0.9996, 0.0009], ["Si", 0.1679, 0.3341, 0.0007], ["Si", 0.3371, 0.6665, 0.0004], ["Si", 0.3381, 0.1688, 0.9994], ["Si", 0.5012, 0.4993, 0.0018], ["Si", 0.6688, 0.8346, 0.0008], ["Si", 0.5054, 0.0001, 0.9996], ["Si", 0.6679, 0.337, 0.9999], ["Si", 0.8333, 0.6684, 0.9999], ["Si", 0.8347, 0.1672, 0.0002], ["C", 0.1695, 0.6678, 0.0134], ["C", 0.3371, 0.0011, 0.013], ["C", 0.1692, 0.1666, 0.0135], ["C", 0.3344, 0.4995, 0.0155], ["C", 0.5022, 0.8337, 0.0147], ["C", 0.5012, 0.3334, 0.0154], ["C", 0.6671, 0.6675, 0.0148], ["C", 0.8351, 0.0013, 0.0151], ["C", 0.6689, 0.1695, 0.0139], ["C", 0.8357, 0.5023, 0.0134], ["C", 0.0031, 0.8336, 0.0141], ["C", 0.0008, 0.3335, 0.0138], ["Si", 0.1669, 0.6668, 0.0573], ["Si", 0.3341, 0.0001, 0.0574], ["Si", 0.1672, 0.1666, 0.0578], ["Si", 0.3333, 0.4999, 0.0585], ["Si", 0.5002, 0.8333, 0.0581], ["Si", 0.5, 0.333, 0.0584], ["Si", 0.6665, 0.6668, 0.0582], ["Si", 0.8335, 0.0003, 0.0582], ["Si", 0.667, 0.1673, 0.0577], ["Si", 0.8338, 0.5005, 0.0574], ["Si", 0.0006, 0.8329, 0.0578], ["Si", 0.9998, 0.3333, 0.0576], ["C", 0.1667, 0.5, 0.0724], ["C", 0.3333, 0.8333, 0.0724], ["C", 0.1667, 1.0, 0.0724], ["C", 0.3333, 0.3333, 0.0724], ["C", 0.5, 0.6667, 0.0724], ["C", 0.5, 0.1667, 0.0724], ["C", 0.6667, 0.5, 0.0724], ["C", 0.8333, 0.8333, 0.0724], ["C", 0.6667, 1.0, 0.0724], ["C", 0.8333, 0.3333, 0.0724], ["C", 0.0, 0.6667, 0.0724], ["C", 0.0, 0.1667, 0.0724], ["Si", 0.1667, 0.5, 0.1161], ["Si", 0.3333, 0.8333, 0.1161], ["Si", 0.1667, 1.0, 0.1161], ["Si", 0.3333, 0.3333, 0.1161], ["Si", 0.5, 0.6667, 0.1161], ["Si", 0.5, 0.1667, 0.1161], ["Si", 0.6667, 0.5, 0.1161], ["Si", 0.8333, 0.8333, 0.1161], ["Si", 0.6667, 1.0, 0.1161], ["Si", 0.8333, 0.3333, 0.1161], ["Si", 0.0, 0.6667, 0.1161], ["Si", 0.0, 0.1667, 0.1161], ["C", 0.1667, 0.6667, 0.1306], ["C", 0.3333, 0.0, 0.1306], ["C", 0.1667, 0.1667, 0.1306], ["C", 0.3333, 0.5, 0.1306], ["C", 0.5, 0.8333, 0.1306], ["C", 0.5, 0.3333, 0.1306], ["C", 0.6667, 0.6667, 0.1306], ["C", 0.8333, 0.0, 0.1306], ["C", 0.6667, 0.1667, 0.1306], ["C", 0.8333, 0.5, 0.1306], ["C", 0.0, 0.8333, 0.1306], ["C", 0.0, 0.3333, 0.1306], ["Si", 0.1667, 0.6667, 0.1741], ["Si", 0.3333, 0.0, 0.1741], ["Si", 0.1667, 0.1667, 0.1741], ["Si", 0.3333, 0.5, 0.1741], ["Si", 0.5, 0.8333, 0.1741], ["Si", 0.5, 0.3333, 0.1741], ["Si", 0.6667, 0.6667, 0.1741], ["Si", 0.8333, 0.0, 0.1741], ["Si", 0.6667, 0.1667, 0.1741], ["Si", 0.8333, 0.5, 0.1741], ["Si", 0.0, 0.8333, 0.1741], ["Si", 0.0, 0.3333, 0.1741], ["C", 1.0, 0.5, 0.1885], ["C", 0.1667, 0.8333, 0.1885], ["C", 0.0, 0.0, 0.1885], ["C", 0.1667, 0.3333, 0.1885], ["C", 0.3333, 0.6667, 0.1885], ["C", 0.3333, 0.1667, 0.1885], ["C", 0.5, 0.5, 0.1885], ["C", 0.6667, 0.8333, 0.1885], ["C", 0.5, 1.0, 0.1885], ["C", 0.6667, 0.3333, 0.1885], ["C", 0.8333, 0.6667, 0.1885], ["C", 0.8333, 0.1667, 0.1885], ["Si", 1.0, 0.5, 0.2321], ["Si", 0.1667, 0.8333, 0.2321], ["Si", 0.0, 0.0, 0.2321], ["Si", 0.1667, 0.3333, 0.2321], ["Si", 0.3333, 0.6667, 0.2321], ["Si", 0.3333, 0.1667, 0.2321], ["Si", 0.5, 0.5, 0.2321], ["Si", 0.6667, 0.8333, 0.2321], ["Si", 0.5, 1.0, 0.2321], ["Si", 0.6667, 0.3333, 0.2321], ["Si", 0.8333, 0.6667, 0.2321], ["Si", 0.8333, 0.1667, 0.2321], ["C", 0.1667, 0.6667, 0.2466], ["C", 0.3333, 0.0, 0.2466], ["C", 0.1667, 0.1667, 0.2466], ["C", 0.3333, 0.5, 0.2466], ["C", 0.5, 0.8333, 0.2466], ["C", 0.5, 0.3333, 0.2466], ["C", 0.6667, 0.6667, 0.2466], ["C", 0.8333, 0.0, 0.2466], ["C", 0.6667, 0.1667, 0.2466], ["C", 0.8333, 0.5, 0.2466], ["C", 0.0, 0.8333, 0.2466], ["C", 0.0, 0.3333, 0.2466], ["H", 0.1667, 0.6667, 0.2713], ["H", 0.3333, 0.0, 0.2713], ["H", 0.1667, 0.1667, 0.2713], ["H", 0.3333, 0.5, 0.2713], ["H", 0.5, 0.8333, 0.2713], ["H", 0.5, 0.3333, 0.2713], ["H", 0.6667, 0.6667, 0.2713], ["H", 0.8333, 0.0, 0.2713], ["H", 0.6667, 0.1667, 0.2713], ["H", 0.8333, 0.5, 0.2713], ["H", 0.0, 0.8333, 0.2713], ["H", 0.0, 0.3333, 0.2713], ["O", 0.4692, 0.0186, 0.7856], ["Ti", 0.1694, 0.4245, 0.7844], ["Ti", 0.5002, 0.3257, 0.9386], ["Ti", 0.6807, 0.0122, 0.9389], ["Ti", 0.8764, 0.5291, 0.7008], ["Mg", 0.0323, 0.482, 0.9193], ["O", 0.6828, 0.8481, 0.9626], ["Mg", 0.6586, 0.1572, 0.695], ["O", 0.1793, 0.8432, 0.9607], ["O", 0.3746, 0.3543, 0.7179], ["O", 0.7819, 0.2794, 0.8455], ["Ti", 0.3317, 0.8235, 0.7964], ["Ti", 0.7636, 0.2906, 0.8874], ["O", 0.9449, 0.1585, 0.7239], ["O", 0.4993, 0.0709, 0.8482], ["O", 0.1884, 0.3603, 0.6712], ["O", 0.1467, 0.2362, 0.8705], ["O", 0.2211, 0.7862, 0.8301], ["O", 0.6294, 0.9718, 0.7203], ["O", 0.1807, 0.3444, 0.9627], ["Ti", 0.8008, 0.9799, 0.7273], ["O", 0.7359, 0.0464, 0.812], ["O", 0.1411, 0.9966, 0.7266], ["O", 0.9616, 0.8623, 0.8012], ["O", 0.3715, 0.4967, 0.7952], ["O", 0.9831, 0.7147, 0.7242], ["O", 0.963, 0.5009, 0.6678], ["O", 0.7104, 0.3045, 0.7917], ["O", 0.2291, 0.6417, 0.7743], ["O", 0.3459, 0.1763, 0.6682], ["Mg", 0.3369, 0.0666, 0.7523], ["O", 0.6523, 0.3272, 0.6689], ["O", 0.9105, 0.0091, 0.8496], ["Mg", 0.3087, 0.7025, 0.881], ["O", 0.8224, 0.6862, 0.9625], ["O", 0.8144, 0.1639, 0.6704], ["Mg", 0.965, 0.2323, 0.8536], ["O", 0.1053, 0.68, 0.8984], ["O", 0.431, 0.2619, 0.7782], ["O", 0.0517, 0.4053, 0.8221], ["O", 0.6886, 0.7558, 0.8279], ["O", 0.8325, 0.4793, 0.9011], ["O", 0.4634, 0.7746, 0.8099], ["Ti", 0.4842, 0.3044, 0.6935], ["O", 0.646, 0.0932, 0.9031], ["Ti", 0.8218, 0.9253, 0.81], ["Ti", 0.3372, 0.2977, 0.8068], ["O", 0.7801, 0.9314, 0.9106], ["O", 0.3658, 0.8829, 0.9049], ["Ti", 0.4707, 0.8215, 0.6965], ["O", 0.9639, 0.3548, 0.7712], ["O", 0.4315, 0.4171, 0.8449], ["O", 0.8277, 0.6609, 0.6699], ["O", 0.8258, 0.938, 0.7668], ["O", 0.5326, 0.7514, 0.8733], ["O", 0.239, 0.5146, 0.9075], ["Ti", 0.3114, 0.4667, 0.7034], ["O", 0.0001, 0.9953, 0.6687], ["O", 0.5281, 0.9946, 0.962], ["Ti", 0.181, 0.8563, 0.9192], ["O", 0.9143, 0.5799, 0.8425], ["O", 0.93, 0.2984, 0.895], ["Ti", 0.3257, 0.4925, 0.9425], ["O", 0.189, 0.4224, 0.7376], ["Ti", 0.976, 0.3413, 0.7309], ["Ti", 0.1257, 0.0429, 0.8612], ["Ti", 0.4688, 0.6293, 0.8287], ["Mg", 0.9824, 0.8633, 0.7566], ["Ti", 0.6223, 0.1255, 0.8129], ["O", 0.0053, 0.4997, 0.9613], ["O", 0.7496, 0.68, 0.8866], ["Ti", 0.7221, 0.8238, 0.8734], ["O", 0.0275, 0.8385, 0.8563], ["O", 0.5099, 0.4973, 0.669], ["Ti", 0.0413, 0.8862, 0.6948], ["O", 0.3267, 0.8115, 0.7218], ["O", 0.5047, 0.1882, 0.722], ["O", 0.253, 0.0352, 0.8926], ["O", 0.1557, 0.2505, 0.7918], ["O", 0.9562, 0.5969, 0.7875], ["O", 0.8254, 0.8244, 0.7147], ["O", 0.6506, 0.3432, 0.9622], ["Ti", 0.3071, 0.4101, 0.8762], ["O", 0.5428, 0.2563, 0.9027], ["O", 0.0539, 0.5393, 0.7193], ["Ti", 0.0353, 0.7508, 0.8175], ["Ti", 0.8974, 0.4303, 0.8099], ["O", 0.3004, 0.557, 0.8516], ["Ti", 0.4517, 0.0653, 0.8873], ["Ti", 0.8577, 0.8444, 0.9396], ["O", 0.4976, 0.9773, 0.6695], ["Ti", 0.9143, 0.6585, 0.8825], ["O", 0.1524, 0.8416, 0.6696], ["O", 0.799, 0.3434, 0.722], ["O", 0.4926, 0.4874, 0.9636], ["O", 0.3409, 0.6641, 0.6701], ["O", 0.403, 0.4074, 0.912], ["O", 0.9925, 0.8317, 0.9135], ["Mg", 0.6327, 0.3411, 0.7528], ["O", 0.185, 0.8572, 0.7722], ["O", 0.3553, 0.1827, 0.961], ["O", 0.8213, 0.1515, 0.9618], ["O", 0.497, 0.6561, 0.7154], ["Ti", 0.1563, 0.7068, 0.7423], ["O", 0.6768, 0.5068, 0.7176], ["O", 0.6446, 0.8064, 0.6695], ["Ti", 0.6588, 0.657, 0.6974], ["O", 0.9876, 0.9897, 0.9628], ["O", 0.2423, 0.1114, 0.8303], ["O", 0.3521, 0.655, 0.9629]]}, "definitions": "The barrier for holes is the channel's valence edge less the insulator's, and that for electrons is the insulator's conduction edge less the channel's. By our own rule, the glass's valence edge passes over one filled level for every 20 anions, which in oxides usually puts it 0.2 to 0.7 eV under the highest, and with nitrogen can put it further. Its conduction edge passes over up to as many empty levels that are spread over fewer than ten atoms.", "run_times": ["r²SCAN and HSE06 on the channel's crystal (8 atoms): 8 s on 16 vCPUs (Intel Xeon).", "melt, quench and vibrations of the glass with PET-MAD, 6 runs (112 atoms): 972 to 2,424 s each on 4 vCPUs (AMD EPYC, Intel Xeon).", "r²SCAN relaxation of the glass in the DFT code, 6 runs (112 atoms): 148 to 806 s each on 16 vCPUs (AMD EPYC).", "levels of the glass in the DFT code, once with HSE06 and twice with dielectric-dependent PBE0, 6 runs (112 atoms): 353 to 775 s each on 16 vCPUs (AMD EPYC, Intel Xeon).", "melt and quench of the insulator on the channel with PET-MAD, 10 runs (278 atoms): 1,102 to 1,633 s each on 16 vCPUs (AMD EPYC).", "r²SCAN relaxation of the stack in the DFT code, 10 runs (374 atoms): 204 to 408 s each on 16 vCPUs (AMD EPYC, Intel Xeon)."]}